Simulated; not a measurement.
{"title": "First ligand exchange, on hydroxylated monoclinic HfO₂(001), with 7.6 bridging OH per nm²: Ta(NMe₂)₅ binds at O–H and loses NMe₂ as HNMe₂", "sort": "first ligand exchange", "process": "Steps of this sort occur in a precursor's half-cycle of atomic layer deposition. These molecules and this surface are one of many combinations that were calculated for comparison, and need not be a working process.", "equation": "O–H* + Ta(NMe₂)₅ → O–Ta(NMe₂)₄* + HNMe₂", "notation": "A star marks what is bound to the surface. NMe₂ is dimethylamido.", "surface": "hydroxylated monoclinic HfO₂(001), with 7.6 bridging OH per nm²", "molecules": ["Ta(NMe₂)₅, pentakis(dimethylamido)tantalum (PDMAT)", "HNMe₂, dimethylamine"], "series": [{"series": "on several surfaces: Ta(NMe₂)₅ binds at X–H and loses NMe₂ as HNMe₂", "what_changes": "the surface", "here": "hydroxylated monoclinic HfO₂(001), with 7.6 bridging OH per nm²"}, {"series": "on hydroxylated monoclinic HfO₂(001), with 7.6 bridging OH per nm²: Ta(NMe₂)₅ loses one NMe₂ after another, the first as it arrives from the gas", "what_changes": "the number of ligands already lost", "here": 0}], "method": {"slab": "The slab was cut from the bulk crystal, with 4 trilayers, of which the lowest is held. Water was split on it, at places that were sought with the learned potential PET-MAD and ranked in r²SCAN+rVV10. Its back has the same ending, which is held too. The cell has r²SCAN+rVV10's own lattice constants. For this record DFT relaxed all but the 36 held atoms of the slab's 120 (Hf₃₂H₁₆O₇₂), in a periodic cell of 10.18 by 10.37 Å at 90° (1.06 nm²) that is 32.5 Å high.", "dft": "Plane-wave PAW DFT in our DFT code, with a cutoff of 540 eV (around which the plane waves fade out), the Γ point alone, Gaussian smearing of 0.01 eV and a dipole correction. Each gas is one molecule in a box, at the same cutoff. Structures were converged on r²SCAN+rVV10's own forces, to 0.03 eV/Å unless a doubt says otherwise, by our optimiser, in which a learned potential only chooses the next point. Each energy is then a single point with a search for lower electronic states, magnetic ones included. The values in HSE06-D3(BJ), rev-vdW-DF2, RPBE and ωB97M-V are such single points on r²SCAN+rVV10's structures, and not those methods' own minima or saddles. RPBE has no dispersion term, so can put a state that dispersion binds, as it does a large adsorbed molecule, far too high. The values on a finer k-mesh are single points on the same structures. VASP 6.6.1 repeated r²SCAN+rVV10's single points, with its own PAW datasets and a cutoff of 600 eV.", "search": "Paths were searched with the potential PET-MAD (PET-MAD-S 1.6, learned from r²SCAN without spin), with D3(BJ) added. From 28 choices of reacting atoms it relaxed 224 poses with the bonds half made, tried to climb from 32 of them to saddles, and drove the bonds from 20 other starts, and found 48 paths, repeats included. The choices were of these sorts: at an OH bonded to two Hf, with that group's own hydrogen; at an OH bonded to two Hf, with the proton of a neighbour, an OH bonded to two Hf; at an O atom bonded to two Hf, with the proton of a neighbour, an OH bonded to two Hf; at an OH bonded to two Hf, with that group's own hydrogen, from a start that also touches an OH bonded to two Hf; at an OH bonded to two Hf, with that group's own hydrogen, from a start that also touches an O atom bonded to two Hf. A second learned potential made 180 further searches for saddles and relaxed 200 poses of the adsorbed gas. The path that is given began as the second potential's proposal. 7 of the lowest paths were then tried in DFT. The record gives one that runs downhill from the gas if there is one, and otherwise the lowest, preferring those without side reactions. Each saddle has a negative curvature in DFT, and was followed down on both sides. A lower path, or another reaction altogether, may exist. Any barrier between the gas and the path's start wasn't searched for in DFT.", "zero_point_terms": "They are harmonic, from the vibrations of 20 atoms at and around the reacting bonds, with all the others held. Each is for r²SCAN+rVV10's own states, and needn't suit a method whose value is between others. None is given for a value whose free molecule isn't wholly among those atoms.", "warnings": "The optimiser's points go through the program's interface for dynamics, which can warn of a trajectory's energy whenever the search jumps to an unrelated structure. A real change of electronic state at a given structure shows against its single point, and is then listed as a doubt."}, "known_errors": ["This sort of step missed our check against measurements. Against 4 measured apparent activation energies, of silanes with silica's OH and of water with Al–CH₃, with zero-point terms added, r²SCAN+rVV10 was off by 0.27 eV on average (31% of their mean size), and too low in 2. On the same structures the error was 0.26 eV (30%) in HSE06-D3(BJ), 0.28 eV (33%) in rev-vdW-DF2, 0.48 eV (56%) in RPBE. Of 5 differences over 0.3 eV between those cases, r²SCAN+rVV10 had the right sign in 3, and was off by 0.45 eV (55%) on average. One reference was measured in supercritical CO₂, and one is our slope through two measured rates. No barrier of a metal precursor, or on a nitride, was checked. As a rough test of energies, one molecule's ligand exchanges in r²SCAN+rVV10 released this share of a whole cycle's measured heat, which includes the film's condensation: 72% for Al₂O₃.", "In 97 random steps of this kind, searched with one potential, a second search with twice the tries found a path more than 0.1 eV lower, or one with no barrier, in 16, where barriers averaged 0.9 eV. Three slower ones hadn't ended, and neither search can find a mechanism that wasn't among its routes.", "On our structures, mostly of non-metals, VASP's single points repeated 133 of r²SCAN+rVV10's barriers to 0.008 eV on average (1% of their mean size), and 159 reaction energies to 0.012 eV (1%). A finer k-mesh moved such values by under 0.01 eV on average (under 1%), and by 0.17 eV at most.", "Energies are electronic ones, extrapolated to no smearing, with no zero-point, thermal or entropy terms and no spin–orbit coupling. They hold for this slab and coverage, and the slab's size wasn't varied for this case."], "doubts": ["Some of these results are doubtful; see the notes after them."], "reacting_bonds": {"site_and_mechanism": "at an O atom bonded to two Hf, with the proton of a neighbour, an OH bonded to two Hf", "bonds_to_form": ["H117–N132", "Ta121–O106"], "bonds_to_break": ["O114–H117"], "bonds_free_to_break_or_stay": ["Ta121–N132"]}, "outcome": "One saddle was found on the path. The path's largest rise is from the path's end to the products apart.", "values": [{"quantity": "barrier", "definition": "The energy of the saddle less that of the adsorbed complex. The path itself starts 0.09 eV above the latter, and no barrier between those two was calculated.", "eV": {"r²SCAN+rVV10": 0.11, "HSE06-D3(BJ)": 0.2, "rev-vdW-DF2": 0.32, "RPBE": 1.87, "ωB97M-V": 0.15, "r²SCAN+rVV10 on a finer k-mesh": 0.12, "r²SCAN+rVV10 in VASP": 0.06}, "agreement": "The slab's 4 methods with dispersion span 0.21 eV, or 191% of r²SCAN+rVV10's value.", "zero_point_term_to_add_eV": {"r²SCAN+rVV10": -0.06}}, {"quantity": "saddle's energy from the gas", "definition": "The energy of the saddle less that of the reactants apart. It's negative where the saddle lies below the gas's level.", "eV": {"r²SCAN+rVV10": -1.1, "HSE06-D3(BJ)": -1.19, "rev-vdW-DF2": -0.6, "RPBE": 2.87, "ωB97M-V": -1.18, "r²SCAN+rVV10 on a finer k-mesh": -1.12, "r²SCAN+rVV10 in VASP": -1.17}, "agreement": "The slab's 4 methods with dispersion agree on the sign, and span 0.59 eV, or 54% of r²SCAN+rVV10's value. RPBE, without dispersion, has the opposite sign to r²SCAN+rVV10."}, {"quantity": "reverse barrier", "definition": "The energy of the saddle less that of the path's end.", "eV": {"r²SCAN+rVV10": 0.16, "HSE06-D3(BJ)": 0.17, "rev-vdW-DF2": 0.17, "RPBE": 0.26, "ωB97M-V": 0.23, "r²SCAN+rVV10 on a finer k-mesh": 0.17, "r²SCAN+rVV10 in VASP": 0.16}, "agreement": "The slab's 4 methods with dispersion span 0.07 eV, or 44% of r²SCAN+rVV10's value.", "zero_point_term_to_add_eV": {"r²SCAN+rVV10": -0.13}}, {"quantity": "largest rise", "definition": "Each method's own largest rise from one state to a later one, between the reactants and the products, among the states that it calculated. In r²SCAN+rVV10 it's from the path's end to the products apart.", "eV": {"r²SCAN+rVV10": 0.23, "HSE06-D3(BJ)": 0.2, "rev-vdW-DF2": 0.32, "RPBE": 2.87, "ωB97M-V": 0.23, "r²SCAN+rVV10 on a finer k-mesh": 0.25, "r²SCAN+rVV10 in VASP": 0.26}, "agreement": "The slab's 4 methods with dispersion span 0.12 eV, or 52% of r²SCAN+rVV10's value.", "zero_point_term_to_add_eV": {"r²SCAN+rVV10": -0.09}}, {"quantity": "adsorption energy", "definition": "The energy of the adsorbed complex less that of the reactants apart. It's negative where the gas binds, before it reacts. Only places near the reacting sites were searched.", "eV": {"r²SCAN+rVV10": -1.21, "HSE06-D3(BJ)": -1.39, "rev-vdW-DF2": -0.91, "RPBE": 1.0, "ωB97M-V": -1.34, "r²SCAN+rVV10 on a finer k-mesh": -1.25, "r²SCAN+rVV10 in VASP": -1.23}, "agreement": "The slab's 4 methods with dispersion agree on the sign, and span 0.48 eV, or 40% of r²SCAN+rVV10's value. RPBE, without dispersion, has the opposite sign to r²SCAN+rVV10."}, {"quantity": "reaction energy", "definition": "The energy of the products apart less that of the reactants apart. It's negative where the step releases energy. The surface after was relaxed from this path's end, and may not be in its lowest form.", "eV": {"r²SCAN+rVV10": -1.03, "HSE06-D3(BJ)": -1.23, "rev-vdW-DF2": -0.68, "RPBE": 1.31, "ωB97M-V": -1.19, "r²SCAN+rVV10 on a finer k-mesh": -1.04, "r²SCAN+rVV10 in VASP": -1.06}, "agreement": "The slab's 4 methods with dispersion agree on the sign, and span 0.55 eV, or 53% of r²SCAN+rVV10's value. RPBE, without dispersion, has the opposite sign to r²SCAN+rVV10."}, {"quantity": "reaction energy to the lowest product found", "definition": "The same equation's energy, to the lowest product of a separate search over sites and conformers, which a learned potential proposed and DFT relaxed. No path to that product was calculated. This case's series take this value. Its route or site, before it relaxed: with the Ta set on three O of the face's, in a search over the places beside its anchor. In it O116 is bonded to Ta121, Hf95 and Hf100; Ta121 is bonded to N150, O116, N159, O105, N141, N132 and O101. It's the lower of the two in r²SCAN+rVV10, but in RPBE the product of the plain reaction energy lies lower.", "eV": {"r²SCAN+rVV10": -1.73, "HSE06-D3(BJ)": -1.95, "rev-vdW-DF2": -1.17, "RPBE": 1.63, "ωB97M-V": -1.98, "r²SCAN+rVV10 on a finer k-mesh": -1.72, "r²SCAN+rVV10 in VASP": -1.79}, "agreement": "The slab's 4 methods with dispersion agree on the sign, and span 0.81 eV, or 47% of r²SCAN+rVV10's value. RPBE, without dispersion, has the opposite sign to r²SCAN+rVV10."}, {"quantity": "reaction energy before anything leaves", "definition": "The energy of the path's end less that of the reactants apart.", "eV": {"r²SCAN+rVV10": -1.27, "HSE06-D3(BJ)": -1.36, "rev-vdW-DF2": -0.77, "RPBE": 2.61, "ωB97M-V": -1.42, "r²SCAN+rVV10 on a finer k-mesh": -1.29, "r²SCAN+rVV10 in VASP": -1.32}, "agreement": "The slab's 4 methods with dispersion agree on the sign, and span 0.65 eV, or 51% of r²SCAN+rVV10's value. RPBE, without dispersion, has the opposite sign to r²SCAN+rVV10."}, {"quantity": "desorption energy of what leaves", "definition": "The energy of the products apart less that of the path's end. It includes the surface's relaxation afterwards, and no barrier to it was searched for.", "eV": {"r²SCAN+rVV10": 0.23, "HSE06-D3(BJ)": 0.13, "rev-vdW-DF2": 0.09, "RPBE": -1.3, "ωB97M-V": 0.23, "r²SCAN+rVV10 on a finer k-mesh": 0.25, "r²SCAN+rVV10 in VASP": 0.26}, "agreement": "The slab's 4 methods with dispersion agree on the sign, and span 0.14 eV, or 61% of r²SCAN+rVV10's value. RPBE, without dispersion, has the opposite sign to r²SCAN+rVV10.", "zero_point_term_to_add_eV": {"r²SCAN+rVV10": -0.09}}], "rate_constants": {"about": "log₁₀ of rates in s⁻¹ over one saddle at one site, by harmonic transition-state theory. Each takes its method's energies, and r²SCAN+rVV10's quantum vibrations of the atoms that the zero-point terms cover, with those under 50 cm⁻¹ raised to that. The spread is that of the methods with dispersion. It isn't the whole error, since tunnelling, other paths, anharmonic motion and the other atoms' entropy are left out. None is given where a barrier is too low for the theory, or from a molecule that the method binds by under 3kT. They haven't been checked against measurements, and aren't rates of growth or etching.", "tables": [{"of": "From the adsorbed complex over the saddle. The molecule can desorb instead, so this doesn't rank gases by how readily they react. Another stretch of the step rises by more than this barrier, so the whole step can be slower.", "rates": [{"celsius": 100, "log10_per_second": {"r²SCAN+rVV10": 11.7, "HSE06-D3(BJ)": 10.5, "rev-vdW-DF2": 8.9, "RPBE": null, "ωB97M-V": 11.1}, "spread_in_decades": 2.8}, {"celsius": 200, "log10_per_second": {"r²SCAN+rVV10": 11.8, "HSE06-D3(BJ)": 10.8, "rev-vdW-DF2": 9.6, "RPBE": null, "ωB97M-V": 11.3}, "spread_in_decades": 2.2}, {"celsius": 300, "log10_per_second": {"r²SCAN+rVV10": 11.8, "HSE06-D3(BJ)": 11.1, "rev-vdW-DF2": 10.0, "RPBE": null, "ωB97M-V": 11.4}, "spread_in_decades": 1.8}, {"celsius": 400, "log10_per_second": {"r²SCAN+rVV10": 11.9, "HSE06-D3(BJ)": 11.2, "rev-vdW-DF2": 10.3, "RPBE": null, "ωB97M-V": 11.5}, "spread_in_decades": 1.6}]}, {"of": "Backwards from the path's end over the saddle. The molecule can desorb instead, so this doesn't rank gases by how readily they react.", "rates": [{"celsius": 100, "log10_per_second": {"r²SCAN+rVV10": null, "HSE06-D3(BJ)": null, "rev-vdW-DF2": null, "RPBE": null, "ωB97M-V": 11.0}}, {"celsius": 200, "log10_per_second": {"r²SCAN+rVV10": null, "HSE06-D3(BJ)": null, "rev-vdW-DF2": null, "RPBE": null, "ωB97M-V": 11.4}}]}]}, "states": {"about": "All of these are r²SCAN+rVV10's, unless a key names another method. An atom's number is its place in the cell, and a bonded neighbour is any atom within about 1.3 times the sum of the covalent radii, which at a saddle can be a mere contact. Energies count from the surface before the step, with any arriving gas far away. An imaginary wavenumber is from DFT's curvature along a direction that the optimiser's model gave, so its size is a lower limit. Stiff vibrations are the harmonic ones above 1300 cm⁻¹, of the atoms around the reacting bonds alone. A slab's gap and edges are those of the whole thin slab at its k-points, surface states and underside included, so they aren't the material's own. Where a molecule has no bound empty level, its LUMO is a state of its box. The dipole is the whole cell's, and is positive where its positive end is on top.", "in_order": [{"state": "the surface before the step", "is": "a minimum", "lengths_Å": {"O114–H117": 0.96}, "stiff_vibrations_per_cm": [3848], "bonded_neighbours_Å": {"O106": "Hf99 1.96, Hf94 2.01", "O114": "H117 0.96, Hf98 2.13, Hf94 2.20", "H117": "O114 0.96"}, "bader_charges_e": {"O106": -1.28, "O114": -1.29, "H117": 0.6}, "gap_eV": {"r²SCAN+rVV10": 4.83, "HSE06-D3(BJ)": 5.98}, "band_edges_from_the_vacuum_eV": {"r²SCAN+rVV10": {"highest_filled": -7.09, "lowest_empty": -2.26}, "HSE06-D3(BJ)": {"highest_filled": -7.83, "lowest_empty": -1.85}}, "dipole_e_Å": -0.01}, {"state": "the arriving gas", "is": "a molecule of TaC₁₀H₃₀N₅", "lengths_Å": {"Ta121–N132": 2.04}, "bonded_neighbours_Å": {"Ta121": "N150 1.98, N159 2.03, N123 2.03, N132 2.04, N141 2.04", "N132": "C133 1.45, C131 1.45, Ta121 2.04"}, "bader_charges_e": {"Ta121": 2.64, "N132": -1.21}, "homo_lumo_gap_eV": {"r²SCAN+rVV10": 3.62, "HSE06-D3(BJ)": 4.46}}, {"state": "the adsorbed complex", "is": "a minimum off the path, the lowest that was found with the gas whole, which may lie at another site", "energy_eV": -1.21, "lengths_Å": {"Ta121–N132": 2.05, "H130–Hf97": 2.57, "C124–Hf97": 3.36}, "bonded_neighbours_Å": {"Hf97": "O108 1.97, O91 2.05, O85 2.07, O113 2.14, O102 2.16, O84 2.20", "Ta121": "N150 1.98, N159 2.04, N132 2.05, N141 2.05, N123 2.05", "C124": "H128 1.09, H129 1.10, H130 1.12, N123 1.44", "H130": "C124 1.12", "N132": "C133 1.44, C131 1.46, Ta121 2.05"}, "bader_charges_e": {"Hf97": 2.68, "Ta121": 2.66, "C124": 0.4, "H130": -0.09, "N132": -1.21, "sum over the atoms from the gas": 0.02}, "gap_eV": {"r²SCAN+rVV10": 2.64, "HSE06-D3(BJ)": 3.58}, "dipole_e_Å": 0.29}, {"state": "the path's start", "is": "a minimum", "energy_eV": -1.12, "lengths_Å": {"H117–N132": 1.59, "Ta121–O106": 2.21, "O114–H117": 1.02, "Ta121–N132": 2.2}, "other_bonds_since_the_reactants": "Hf99–N123 formed"}, {"state": "the saddle", "is": "a saddle", "energy_eV": -1.1, "lengths_Å": {"H117–N132": 1.36, "Ta121–O106": 2.15, "O114–H117": 1.13, "Ta121–N132": 2.28}, "angles_deg": {"O114–H117–N132": 175, "Ta121–N132–H117": 96, "N132–Ta121–O106": 88}, "imaginary_wavenumber_per_cm": 299, "bonded_neighbours_Å": {"O106": "Ta121 2.15, Hf99 2.20, Hf94 2.22", "O114": "H117 1.13, Hf94 2.06, Hf98 2.07", "H117": "O114 1.13", "Ta121": "N159 2.00, N150 2.04, N141 2.10, N123 2.24, N132 2.28, O106 2.15", "N132": "C133 1.47, C131 1.48, Ta121 2.28"}, "bader_charges_e": {"O106": -1.35, "O114": -1.3, "H117": 0.57, "Ta121": 2.73, "N132": -1.19}, "gap_eV": {"r²SCAN+rVV10": 3.13, "HSE06-D3(BJ)": 4.07}, "dipole_e_Å": 0.67, "other_bonds_since_the_reactants": "Hf99–N123 formed"}, {"state": "the path's end", "is": "a minimum", "energy_eV": -1.27, "lengths_Å": {"H117–N132": 1.06, "Ta121–O106": 2.07, "O114–H117": 1.57, "Ta121–N132": 2.48}, "bonded_neighbours_Å": {"O106": "Ta121 2.07, Hf99 2.24, Hf94 2.29", "O114": "Hf94 2.00, Hf98 2.01", "H117": "N132 1.06", "Ta121": "N159 2.01, N150 2.04, N141 2.05, N123 2.24, N132 2.48, O106 2.07", "N132": "H117 1.06, C131 1.48, C133 1.48, Ta121 2.48"}, "bader_charges_e": {"O106": -1.33, "O114": -1.28, "H117": 0.49, "Ta121": 2.73, "N132": -1.15}, "gap_eV": {"r²SCAN+rVV10": 3.29, "HSE06-D3(BJ)": 4.22}, "dipole_e_Å": 0.87, "other_bonds_since_the_reactants": "Hf99–N123 formed"}, {"state": "the surface after the step", "is": "a minimum", "lengths_Å": {"Ta121–O106": 2.14}, "bonded_neighbours_Å": {"O106": "Hf99 2.07, Hf94 2.15, Ta121 2.14", "O114": "Hf94 2.11, Hf98 2.12, Ta121 2.20", "Ta121": "N150 2.00, N123 2.06, N141 2.06, N159 2.10, O106 2.14, O114 2.20"}, "bader_charges_e": {"O106": -1.35, "O114": -1.33, "Ta121": 2.75}, "gap_eV": {"r²SCAN+rVV10": 2.23, "HSE06-D3(BJ)": 3.16}, "band_edges_from_the_vacuum_eV": {"r²SCAN+rVV10": {"highest_filled": -4.21, "lowest_empty": -1.98}, "HSE06-D3(BJ)": {"highest_filled": -4.78, "lowest_empty": -1.62}}, "dipole_e_Å": 0.17, "other_bonds_since_the_reactants": "O114–Ta121 formed"}, {"state": "the leaving gas", "is": "a molecule of C₂H₇N", "lengths_Å": {"H117–N132": 1.01}, "bonded_neighbours_Å": {"H117": "N132 1.01", "N132": "H117 1.01, C131 1.45, C133 1.45"}, "bader_charges_e": {"H117": 0.34, "N132": -1.03}, "homo_lumo_gap_eV": {"r²SCAN+rVV10": 5.15, "HSE06-D3(BJ)": 5.61}}]}, "structures": {"about": "Positions in Å of the reacting groups and the atoms that hold them, with the vacuum along +z. The slab is periodic in its plane, so two bonded atoms may be printed a cell apart. The minima and saddles are r²SCAN+rVV10's.", "the path's start": "Hf94 1.65 7.97 15.51; Hf98 3.73 10.57 15.76; Hf99 3.76 5.43 15.99; O106 2.15 6.46 17.03; O114 2.95 8.95 16.82; H117 2.77 8.75 17.81; Ta121 2.47 6.31 19.21; C122 5.11 7.08 18.44; N123 4.42 5.80 18.21; C124 5.31 4.78 18.80; H125 6.15 7.02 18.11; H126 4.63 7.90 17.91; H127 5.16 7.30 19.52; H128 4.97 3.78 18.55; H129 5.35 4.90 19.89; H130 6.32 4.89 18.42; C131 1.29 9.22 19.59; N132 2.56 8.50 19.36; C133 3.58 9.50 19.72; H134 1.07 9.30 20.67; H135 0.46 8.74 19.10; H136 1.37 10.24 19.20; H137 3.43 9.87 20.74; H138 3.49 10.37 19.05; H139 4.60 9.13 19.63; C140 0.81 3.58 19.33; N141 2.12 4.22 19.44; C142 3.00 3.19 20.01; H143 0.10 4.20 18.80; H144 0.41 3.33 20.32; H145 0.90 2.63 18.77; H146 2.48 2.65 20.82; H147 3.91 3.61 20.42; H148 3.26 2.43 19.25; C149 3.92 7.19 21.84; N150 3.09 6.21 21.14; C151 2.72 5.22 22.14; H152 4.37 7.91 21.18; H153 4.73 6.68 22.38; H154 3.33 7.73 22.59; H155 2.31 5.73 23.02; H156 1.96 4.54 21.77; H157 3.58 4.65 22.49; C158 -0.10 6.37 20.79; N159 0.49 6.47 19.47; C160 -0.58 6.57 18.51; H161 0.65 6.36 21.57; H162 -0.75 7.24 20.96; H163 -0.73 5.48 20.89; H164 -1.18 5.65 18.46; H165 -1.29 7.35 18.81; H166 -0.18 6.83 17.53", "the saddle": "Hf94 1.66 7.98 15.52; Hf98 3.72 10.56 15.77; Hf99 3.77 5.43 15.98; O106 2.16 6.47 17.05; O114 2.92 8.96 16.82; H117 2.71 8.75 17.91; Ta121 2.47 6.30 19.17; C122 5.08 7.10 18.42; N123 4.43 5.79 18.20; C124 5.33 4.80 18.80; H125 6.12 7.05 18.09; H126 4.58 7.89 17.87; H127 5.13 7.34 19.48; H128 5.01 3.79 18.56; H129 5.38 4.92 19.89; H130 6.35 4.92 18.41; C131 1.28 9.26 19.54; N132 2.56 8.58 19.25; C133 3.58 9.57 19.64; H134 1.06 9.25 20.62; H135 0.45 8.79 19.02; H136 1.33 10.30 19.22; H137 3.44 9.89 20.68; H138 3.46 10.47 19.01; H139 4.59 9.21 19.51; C140 0.82 3.59 19.35; N141 2.12 4.24 19.46; C142 3.02 3.23 20.04; H143 0.10 4.21 18.83; H144 0.42 3.34 20.34; H145 0.92 2.65 18.80; H146 2.51 2.71 20.85; H147 3.92 3.67 20.44; H148 3.29 2.48 19.29; C149 3.95 7.27 21.78; N150 3.11 6.29 21.11; C151 2.74 5.33 22.14; H152 4.38 7.99 21.09; H153 4.78 6.77 22.29; H154 3.38 7.82 22.54; H155 2.33 5.86 23.01; H156 1.99 4.63 21.79; H157 3.61 4.77 22.50; C158 -0.10 6.41 20.79; N159 0.49 6.49 19.46; C160 -0.58 6.58 18.51; H161 0.66 6.42 21.56; H162 -0.75 7.27 20.94; H163 -0.71 5.51 20.90; H164 -1.18 5.66 18.46; H165 -1.30 7.36 18.81; H166 -0.19 6.83 17.52", "the path's end": "Hf94 1.67 8.02 15.52; Hf98 3.70 10.53 15.77; Hf99 3.78 5.43 15.98; O106 2.15 6.46 17.12; O114 2.91 8.97 16.76; H117 2.40 8.77 18.23; Ta121 2.43 6.20 19.16; C122 4.97 7.15 18.38; N123 4.42 5.80 18.21; C124 5.40 4.88 18.81; H125 6.00 7.19 18.01; H126 4.39 7.90 17.84; H127 5.05 7.41 19.44; H128 5.14 3.84 18.59; H129 5.45 5.02 19.90; H130 6.39 5.06 18.41; C131 1.10 9.23 19.77; N132 2.39 8.68 19.29; C133 3.41 9.70 19.64; H134 1.00 9.04 20.84; H135 0.27 8.77 19.24; H136 1.06 10.31 19.59; H137 3.38 9.93 20.70; H138 3.19 10.61 19.08; H139 4.41 9.37 19.37; C140 0.86 3.49 19.36; N141 2.14 4.20 19.49; C142 3.09 3.25 20.05; H143 0.12 4.09 18.86; H144 0.49 3.19 20.35; H145 1.01 2.57 18.78; H146 2.62 2.69 20.87; H147 3.97 3.74 20.44; H148 3.41 2.51 19.30; C149 3.95 7.34 21.70; N150 3.11 6.33 21.08; C151 2.77 5.39 22.15; H152 4.32 8.06 21.00; H153 4.81 6.87 22.19; H154 3.39 7.88 22.49; H155 2.34 5.93 23.00; H156 2.06 4.63 21.82; H157 3.67 4.88 22.52; C158 -0.14 6.26 20.78; N159 0.46 6.40 19.46; C160 -0.61 6.53 18.50; H161 0.61 6.22 21.56; H162 -0.80 7.12 20.97; H163 -0.77 5.36 20.84; H164 -1.19 5.60 18.42; H165 -1.34 7.28 18.82; H166 -0.20 6.82 17.53"}, "notes_on_the_results": {"doubts": ["In the saddle the molecule comes within 2.4 Å of its periodic image, so the values are those of a crowded layer.", "This path's product lies 0.7 eV above the lowest that was found in r²SCAN+rVV10, so the rise to it is this path's alone, and the step's may be far lower."]}, "run_times": ["search for the step's paths with the learned potential PET-MAD and D3(BJ) (166 atoms): 8,006 s on 16 vCPUs (AMD EPYC).", "first guesses at the step's saddles with the learned potential PET-MAD and D3(BJ) (166 atoms): 1,303 s on 16 vCPUs (AMD EPYC).", "searches for saddles and their ends with a learned potential, and not DFT, 3 runs (166 atoms): 32 to 264 s each on one shared H100.", "relaxations with a learned potential, and not DFT, 2 runs (156 to 166 atoms): 42 to 90 s each on one shared H100.", "checks of the proposed structures with the learned potential PET-MAD and D3(BJ), 2 runs (166 atoms): 132 to 2,365 s each on 8 vCPUs (AMD EPYC, Intel Xeon).", "r²SCAN+rVV10 relaxation in our DFT code, with the learned potential PET-MAD choosing the steps, 12 runs (120 to 166 atoms): 52 to 514 s each on 16 vCPUs (AMD EPYC, Intel Xeon).", "r²SCAN+rVV10 single point in our DFT code, with a search for lower electronic states, 17 runs (120 to 166 atoms): 115 to 540 s each on 16 vCPUs (AMD EPYC, AMD EPYC 9755, Intel Xeon).", "r²SCAN+rVV10 relaxation of a molecule in our DFT code, with the learned potential PET-MAD choosing the steps (46 atoms): 52 s on 16 vCPUs (AMD EPYC).", "r²SCAN+rVV10 single point of a molecule in our DFT code, with a search for lower electronic states, 2 runs (46 atoms): 48 to 51 s each on 16 vCPUs (AMD EPYC).", "r²SCAN+rVV10 search for saddles and their ends in our DFT code, with the learned potential PET-MAD choosing the steps (166 atoms): 2,828 s on 16 vCPUs (Intel Xeon).", "search for the lowest product with the learned potential PET-MAD and D3(BJ) (166 atoms): 1,052 s on 16 vCPUs (AMD EPYC).", "relaxations with the learned potential PET-MAD and D3(BJ) (156 atoms): 234 s on 16 vCPUs (Intel Xeon).", "r²SCAN+rVV10 relaxation of a molecule in our DFT code, with the learned potential PET-MAD choosing the steps, 2 runs (10 atoms): 21 to 93 s each on 8 vCPUs (AMD EPYC, Intel Xeon).", "r²SCAN+rVV10 single point of a molecule in our DFT code, with a search for lower electronic states, 3 runs (10 atoms): 19 to 64 s each on 8 vCPUs (AMD EPYC, Intel Xeon).", "rev-vdW-DF2 single point in our DFT code, with a search for lower electronic states, 2 runs (120 to 156 atoms): 69 to 99 s each on 16 vCPUs (AMD EPYC, Intel Xeon).", "RPBE single point in our DFT code, with a search for lower electronic states, 2 runs (120 to 156 atoms): 59 to 89 s each on 16 vCPUs (AMD EPYC, Intel Xeon).", "HSE06-D3(BJ) single point in our DFT code, with a search for lower electronic states (156 atoms): 26 s on one H100.", "ωB97M-V single point in our DFT code, with a search for lower electronic states (156 atoms): 55 s on one H100.", "rev-vdW-DF2 single point of a molecule in our DFT code, with a search for lower electronic states (46 atoms): 31 s on 16 vCPUs (AMD EPYC).", "RPBE single point of a molecule in our DFT code, with a search for lower electronic states (46 atoms): 21 s on 16 vCPUs (AMD EPYC).", "HSE06-D3(BJ) single point of a molecule in our DFT code, with a search for lower electronic states (46 atoms): 11 s on one H200.", "ωB97M-V single point of a molecule in our DFT code, with a search for lower electronic states (46 atoms): 20 s on one H200.", "rev-vdW-DF2 single point of a molecule in our DFT code, with a search for lower electronic states (10 atoms): 15 s on 8 vCPUs (AMD EPYC).", "RPBE single point of a molecule in our DFT code, with a search for lower electronic states (10 atoms): 8 s on 8 vCPUs (AMD EPYC).", "HSE06-D3(BJ) single point of a molecule in our DFT code, with a search for lower electronic states (10 atoms): 19 s on 8 vCPUs (AMD EPYC).", "ωB97M-V single point of a molecule in our DFT code, with a search for lower electronic states (10 atoms): 45 s on 8 vCPUs (AMD EPYC).", "HSE06-D3(BJ) single point in our DFT code, with a search for lower electronic states (120 atoms): 19 s on one H200.", "ωB97M-V single point in our DFT code, with a search for lower electronic states (120 atoms): 53 s on one H200.", "rev-vdW-DF2 single points on 4 structures in our DFT code, with a search for lower electronic states (166 atoms): 986 s on 16 vCPUs (Intel Xeon).", "RPBE single points on 4 structures in our DFT code, with a search for lower electronic states (166 atoms): 331 s on 16 vCPUs (AMD EPYC).", "HSE06-D3(BJ) single points on 4 structures in our DFT code, with a search for lower electronic states (166 atoms): 89 s on one H100.", "ωB97M-V single points on 4 structures in our DFT code, with a search for lower electronic states (166 atoms): 245 s on one H100.", "r²SCAN+rVV10 single points on 4 structures in our DFT code, with a search for lower electronic states (166 atoms): 3,841 s on 16 vCPUs (Intel Xeon).", "r²SCAN+rVV10 force constants by finite differences in our DFT code, 6 runs (46 to 166 atoms): 680 to 2,423 s each on 16 vCPUs (AMD EPYC, Intel Xeon).", "r²SCAN+rVV10 force constants by finite differences in our DFT code (10 atoms): 179 s on 8 vCPUs (AMD EPYC)."]}